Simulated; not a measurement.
{"formula": "Sc2GaVO6", "space_group": "R3", "property": "magnetic ground state among collinear orders", "method": {"name": "r²SCAN+U (U = 1 eV on V)", "program": "dft", "known_error": "On oxides and halides with a U in our tests, it told rightly whether a magnet has a net moment or is an antiferromagnet in 158 of 184, missed measured ordered moments by 0.3 μB on average, and gave an order to 10 of 11 that really have none. Its competing phases and elements may have used one too. Put on one zero, their energies agreed within 0.13 meV per atom in nine of ten, but about one magnetic run in fifty ended in another state."}, "notes": ["The moments are spins alone, and a site's is that within a sphere whose radius is about 0.4 of its atom's shortest bond.", "In our tests on oxides, the gap in r²SCAN with a U missed measured ones by 0.5 eV on average, and was about as often too wide as too narrow."], "caution": "Some of these results are doubtful; see the notes after them.", "structure": {"cell": {"a": 5.184, "c": 13.832}, "sites": [["Sc", "3a", 0, 0, 0], ["Sc", "3a", 0, 0, 0.4965], ["Ga", "3a", 0, 0, 0.2111], ["V", "3a", 0, 0, 0.7082], ["O", "9b", 0.0447, 0.3528, 0.2752], ["O", "9b", 0.0463, 0.6887, 0.7763]], "relaxed_in": "r²SCAN+U (U = 1 eV on V)", "starting_structure": "a calculated one from the Alexandria database"}, "values": {"magnetic_order": "antiferromagnetic", "kind_of_order_is_decided_in_this_method": true, "net_moment_μB_per_formula_unit": 0.0, "site_moments_μB": {"V": [1.51, -1.51]}, "list_of_orders": [{"order": "the ground state's order (spins opposed in 2/3 of the V–V pairs at 5.18 Å and 2/3 at 5.50 Å)", "energy_meV_per_magnetic_atom": -1.9}, {"order": "spins opposed in 2/3 of the V–V pairs at 5.18 Å and 1/3 at 5.50 Å", "energy_meV_per_magnetic_atom": -1.7}, {"order": "spins opposed in none of the V–V pairs at 5.18 Å and all at 5.50 Å", "energy_meV_per_magnetic_atom": -0.7}, {"order": "parallel spins", "energy_meV_per_magnetic_atom": 0}]}, "ground_state": {"method": "r²SCAN+U", "program": "dft", "energy_above_hull_meV_per_atom": 52}, "notes_on_the_results": {"notes": ["By their coarse meshes of k-points, the list's energies can be several meV off.", "Spins are opposed in 2/3 of the V–V pairs at 5.18 Å and in 2/3 at 5.50 Å. The spins form alternating (012) layers, 3.8 Å apart.", "This is the lowest state found from five collinear starts. The list's distances and energies, per V, are from rougher runs with fewer k-points, on the structure relaxed from parallel spins. With the full k-points, and relaxed only where that promised a gain, this state lies 1.9 meV per V below parallel spins. Relaxing this order promised next to no gain, so its structure is the one to which the parallel start relaxed. The list leaves out the state without moments, which lies at +1813.", "The electrons with a U may settle in several states, and this is the lowest that a search found in this cell."]}}